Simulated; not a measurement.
{"formula": "LiBeN", "space_group": "P2_1/c", "property": "spin–orbit splittings at the band edges", "method": {"name": "r²SCAN with spin–orbit coupling", "program": "dft", "known_error": "In our tests on 11 semiconductors with no atom heavier than tellurium, r²SCAN's split-off energies were typically 5% under the measured ones (in Carrier and Wei, arXiv:cond-mat/0403409), while its gaps are usually too narrow, and its spin splittings have had only one test against measurement (Sakano et al., arXiv:1205.3005)."}, "notes": ["The bands, and so the gap, were made self-consistent with spin–orbit coupling, with no atom moved.", "The crystal has an inversion, which with time reversal keeps every level twofold, so no band's spins are split.", "Coordinates of k are in the reciprocal axes of the conventional cell.", "The remaining notes are on the crystal's structure and ground state.", "The gap in r²SCAN is typically 20 to 30% too narrow, by our tests."], "caution": "The crystal's structure or ground state is in some doubt; see the notes after the results.", "values": {"r²SCAN_gap_without_the_coupling_eV": 3.25, "r²SCAN_gap_with_the_coupling_eV": 3.25, "valence_top_at": "near k = (0.5, 0.11, −0.03)", "conduction_bottom_at": "Γ", "valence_spin_splitting_meV": 0, "valence_spin_splitting_coefficient_α_eV_Å": 0, "conduction_spin_splitting_meV": 0, "conduction_spin_splitting_coefficient_α_eV_Å": 0}, "structure": {"cell": {"a": 4.518, "b": 4.722, "c": 5.777, "beta": 125.09}, "sites": [["Li", "4e", 0.1763, 0.042, 0.4119], ["Be", "4e", 0.4189, 0.6073, 0.6071], ["N", "4e", 0.3482, 0.6958, 0.3001]], "relaxed_in": "r²SCAN", "starting_structure": "a measured one from the Crystallography Open Database"}, "ground_state": {"method": "r²SCAN", "program": "dft", "energy_above_hull_meV_per_atom": 0, "magnetic_order": "none"}, "notes_on_the_results": {"notes": ["Without the coupling, neither edge is a threefold level that lies clear of the other bands, so no split-off energy is given.", "The remaining notes are on the crystal's structure and ground state.", "Only estimates put some other structures of this formula higher, so one may still be lower. They rest partly on a stored DFT result in the DFT code's r²SCAN+rVV10, shifted by a fit to the scale of the DFT code's r²SCAN, and partly on structures that a learned potential relaxed, and DFT didn't."]}, "run_times": {"this_property": ["r²SCAN+SOC single point with band energies (12 atoms, 90 k-points, with a search for the band edges over many further k-points): 6 s on 16 vCPUs (AMD EPYC)."]}}